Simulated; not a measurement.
{"formula": "BaGe4O9", "space_group": "P321", "property": "point defect", "of": {"defect": "interstitial H"}, "method": {"name": "r²SCAN supercell at one k-point, searched from several starting structures in PBEsol, corrected for its size, and set against HSE06's band edges, with the energies of the states that are stable or nearly so from a larger supercell of 168 atoms", "program": "VASP 6.6.1, with our DFT code for the band edges and the permittivity, and pydefect 0.10.1 for the correction", "known_error": "This sort of defect wasn't checked systematically, but donors' levels deeper than 0.1 eV were 0.4 eV from measured ones on average, and anion vacancies' 0.6 eV; formation energies were 0.5 eV off for Schottky and Frenkel pairs, nearly all in halides, and a like calculation of neutral oxygen vacancies was 0.8 eV off; those tests had no larger supercell."}, "notes": ["Charges from +1 to −1 were calculated, in a supercell of 84 atoms whose images lie 9.5 Å apart. There, at one mean-value k-point, away from Γ, VASP relaxed 29 defect structures with PBEsol, and then, with r²SCAN, the best at each charge that the defect held. A relaxation stops, often at its first step in the second functional, once it is predicted to gain under 4 meV more in the first or 8 meV in the second, and that gain is counted. One that runs out of steps may have up to 50 meV left. The size correction (after Kumagai and Oba) uses a static permittivity of 9.8 to 12.0 by axis.", "Only its likeliest places were calculated, so a lower one may have been missed. Only the nearest neighbours are listed, so longer bonds may be left out. HSE06 often makes so wide a gap too narrow, by a few tenths of an eV or, in the widest, by over 2 eV, so levels may lie further from one edge or both than is given, and one just inside the true gap may be missed. The edges' error also passes into the formation energies of charged states, and of those with a shallow or localised carrier.", "The remaining notes are on the crystal's structure and ground state.", "The gap in r²SCAN is typically 20 to 30% too narrow, by our tests."], "caution": "Some of these results are doubtful; see the notes after them.", "values": {"host_band_gap_eV": 5.2, "stable_charges": [1, -1], "transition_levels": [{"charges": "+1/-1", "above_valence_band_eV": 4.19, "below_conduction_band_eV": 1.01}], "formation_energy_with_fermi_level_at_valence_band_top_eV": {"+1": -2.37, "-1": 6.0}, "formation_energy_with_fermi_level_in_mid_gap_eV": 0.23, "growth_for_these_energies": {"favours_the_defect": "most", "chemical_potentials_from_elements_at_0_K_eV": {"H": -0.71}, "in_equilibrium_with": ["H₂ gas at 1000 K and 1 bar"]}}, "structure": {"cell": {"a": 11.649, "c": 4.755}, "sites": [["Ba", "3e", 0.332, 0, 0], ["Ge", "1a", 0, 0, 0], ["Ge", "2d", "1/3", "2/3", 0.1011], ["Ge", "3f", 0.821, 0, 0.5], ["Ge", "6g", 0.1498, 0.6625, 0.5916], ["O", "3f", 0.5179, 0, 0.5], ["O", "6g", 0.0636, 0.1518, 0.2352], ["O", "6g", 0.1115, 0.7868, 0.6916], ["O", "6g", 0.182, 0.5885, 0.8752], ["O", "6g", 0.2502, 0.5137, 0.3256]], "relaxed_in": "r²SCAN", "starting_structure": "a calculated one from the Materials Project"}, "ground_state": {"method": "r²SCAN", "program": "our DFT code", "energy_above_hull_meV_per_atom": 0, "magnetic_order": "none"}, "notes_on_the_results": {"notes": ["The perfect crystal gains by a distortion that a defect or a carrier set off in another calculation, so it is probably unstable at 0 K, and these numbers are for the undistorted form.", "Aligned by the mean electrostatic potential, HSE06's valence-band top lies 0.82 eV below r²SCAN's, and its conduction-band bottom 0.34 eV above r²SCAN's, whose gap is 4.04 eV with the supercell's settings. Unless it is said below, a deep level stays put while those edges move, so its depth changes by that edge's shift.", "With r²SCAN, VASP also relaxed the states that are stable or nearly so in a larger supercell, of 168 atoms whose images lie 12.6 Å apart, and corrected them likewise. That changed their energies by +0.05 eV at +1, +0.01 eV at 0, +0.03 eV at 0 with the electron trapped and +0.03 eV at −1. The results include those changes, while the structures, the relaxation that follows a capture and any other state's energy are the first cell's. Counting from the valence-band top, the first cell alone gave (+1/−1) at 4.20 eV.", "The level (+1/−1) takes more than one electron at once (negative U), and there the charge 0 lies 0.14 eV higher with its electron self-trapped (and its self-interaction taken out).", "At a charge of +1, it has 1 O at 0.99 Å. At a charge of −1, it has 1 O at 0.98 Å, and one O atom has moved 1.5 Å off its site.", "The following capture's numbers are only for information, and aren't settled, since one of its two states is never stable. At a charge of 0 the defect can capture a hole from the valence-band top, which frees 4.33 eV. The atoms then move, by 5.7 amu^½ Å in mass-weighted distance, and give 2.34 eV to phonons, so the emission peaks at 1.99 eV. Of that relaxation, 0.40 eV is the correction for the cell's size, mostly for the ions' polarisation beyond it. The motion and its forces are only those within the cell. By the forces that set off that motion, the phonons' mean energy is 51 meV, and so the Huang–Rhys factor is 46. That makes the band 0.81 eV wide at half its height in the cold, and 0.93 eV at 300 K. The two states' parabolas cross 0.43 eV up, which is the classical barrier to capture without light. Any error in HSE06's gap passes into these energies. This capture is at the level (+1/0), 4.33 eV above the valence-band top and 0.87 eV below the conduction-band bottom. That isn't among the levels above, since the state at a charge of 0 misses being stable by 0.14 eV where it comes nearest. In that state the electron traps itself. 39% of its orbital is on one Ge, with 49% in all on four O nearby. The Ge's 5 bonds to O, of 1.76 to 2.22 Å, lengthen by between 0.04 and 0.57 Å. The Ge moves 0.30 Å relative to those neighbours.", "H is bonded at −1 as it is at +1, so it isn't a hydride there, and the two electrons are on the host.", "With the Fermi level at the valence-band top, the formation energy is 1.96 eV at a charge of 0. By these runs that charge is never stable.", "H₂ is taken as no richer than at 1000 K and 1 bar, and all else is at 0 K. Steam and hydrogen's other gaseous compounds are counted only as solids at 0 K, so in a crystal that hydrogen reduces easily the true formation energy is higher. With the Fermi level less than 2.37 eV above the valence-band top its energy is below zero, so it would form until it had pushed the Fermi level back."]}, "run_times": {"this_property": ["Our DFT code, r²SCAN single point (42 atoms, 20 k-points): 28 s on 4 vCPUs (Intel Xeon 6975P-C).", "Our DFT code, HSE06 single point with band energies (42 atoms, 16 k-points, bands at 3 k-points): 3.6 min on 16 vCPUs (AMD EPYC).", "Our DFT code, r²SCAN single point with band energies (42 atoms, 45 k-points, bands at 4 k-points): 58 s on 4 vCPUs (Intel Xeon 6975P-C).", "Our DFT code, r²SCAN DFPT Γ-point phonons, permittivity and Born charges with their ground state (42 atoms, 20 k-points, further k-points of its own for the field's response): 2.7 min on 16 vCPUs (AMD EPYC).", "pydefect, finite-size charge corrections, 37 runs: 2 to 4 s each on 4 vCPUs, summing to 1.7 min.", "Its runs, timed or not, include those on the perfect crystal, and any on an element, but not those behind its hull of competing phases."]}}